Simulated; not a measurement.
{"formula": "LiGa4I5", "space_group": "I4", "property": "refractive index and optical absorption", "method": {"name": "r²SCAN+rVV10 by independent particles, moved to HSE06's gap, without excitons, local fields, phonons or spin–orbit coupling", "program": "dft", "known_error": "In our tests on 54 crystals with direct gaps over 1.2 eV, it missed the refractive index measured below the gap by 3% on average, while Abbe numbers were about a quarter too high, and absorption near the edge was often only half the measured."}, "notes": ["If p, d or f levels of I form a band edge, spin–orbit coupling mixes them, which can brighten a weak or forbidden transition, though not one that parity forbids.", "The onsets share the error of HSE06's gap. In our tests on 31 oxides and halides of Zn, Cd, Ga, In, Ge, Sn or Sb, HSE06's gap was nearly always narrower than the measured one, by 0.55 eV on average.", "Coordinates of k are in the reciprocal axes of the conventional cell.", "The remaining notes are on the crystal's structure and ground state.", "The gap of a halide in r²SCAN+rVV10 is typically 25 to 35% too narrow, by our tests."], "caution": "Some of these results are doubtful; see the notes after them.", "structure": {"cell": {"a": 10.118, "c": 6.456}, "sites": [["Li", "2a", 0, 0, 0], ["Ga", "8c", 0.1001, 0.3, 0.5341], ["I", "2a", 0, 0, 0.5398], ["I", "8c", 0.099, 0.2795, 0.0349]], "relaxed_in": "r²SCAN+rVV10", "starting_structure": "a calculated one from the Alexandria database"}, "values": {"refractive_index_at_long_wavelengths": 2.7, "electronic_permittivity": 7.3, "refractive_index_at_589_nm": 3.1, "refractive_index_at_589_nm_by_polarisation": {"across c": 3.05, "along c": 3.2}, "birefringence_at_long_wavelengths": 0.059, "birefringence_at_589_nm": 0.152, "abbe_number": null, "onset_of_direct_absorption_at_1_per_μm_eV": 2.26, "onset_above_band_gap_eV": 0.03, "onset_of_direct_absorption_at_10_per_μm_eV": 2.78, "direct_absorption_at_589_nm_per_μm": 0, "efficiency_of_an_ideal_solar_cell_0.5_μm_thick_by_direct_absorption_percent": 16.6}, "ground_state": {"method": "r²SCAN+rVV10", "program": "dft", "energy_above_hull_meV_per_atom": 109, "magnetic_order": "none"}, "notes_on_the_results": {"notes": ["Every transition is moved up by 0.33 eV, which makes the least direct gap 2.23 eV, as in HSE06. That is also its band gap.", "The transition across r²SCAN+rVV10's least direct gap, at the zone-boundary point k = (0.5, 0, 0.5), is weak: its Kane energy 2|p|²/m is 0.98 eV, as a mean over polarisations (0.54 across c and 1.9 along c). The first transition at that point whose mean Kane energy is 1 eV or more lies 0.75 eV higher.", "The polarisations' onsets lie close together: their spread, from where one reaches 1 per μm to where all do, is 0.07 eV.", "Up to 9 eV, the mean ε₂, smoothed by 0.1 eV, has peaks of 14 at 4.0 eV and 4.6 at 7.6 eV.", "The mean index rises by 0.4356 from 656 to 486 nm, for an Abbe number of 4.8, which doesn't count, since the crystal absorbs at or near those wavelengths.", "Sunlight (AM1.5G) offers 10.2 mA/cm² above the band gap of 2.23 eV, of which a film 500 nm thick on a mirror, with no reflection at its front, absorbs 9.4. With only the radiative loss of a perfect absorber with that gap, a film's efficiency would be 16.6%.", "Spin–orbit coupling, which is left out, narrows the least direct gap by 0.06 eV, and may move the onsets by as much."]}, "run_times": {"this_property": ["HSE06 single point with band energies (10 atoms, 45 k-points, bands at 4 k-points): 68 s on 16 vCPUs (Intel Xeon).", "r²SCAN+rVV10 single point with independent-particle optics (10 atoms, 48 k-points, 12-point k-mesh for the optics, 128 bands, k·p interpolation between the k-points): 76 s on 4 vCPUs (Intel Xeon).", "r²SCAN+rVV10 single point with independent-particle optics (10 atoms, 48 k-points, 1 k-point for the optics, 21 empty bands): 54 s on 4 vCPUs (Intel Xeon).", "Together these used 27 vCPU-minutes."]}}